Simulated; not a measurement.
{"formula": "La2Au4GaSn3", "space_group": "P-4m2", "property": "electric field gradients and quadrupole couplings", "method": {"name": "r²SCAN", "program": "dft", "known_error": "In our tests on 74 crystals, 83 quadrupole couplings of various elements lay typically 10% from the measured ones, and within 25% four times in five, though small ones can be far off."}, "notes": ["The gradients are for atoms at rest. Vzz is the tensor's principal value of largest size. A coupling is the size of eQVzz/h, for the isotope's tabulated quadrupole moment Q (Stone, IAEA, INDC(NDS)-0833, 2021). A site's number counts its element's sites in the structure's order. The gradients are calculated with harder PAW data than usual, which can change the gradients at elements other than Au by about a tenth.", "Spin–orbit coupling is left out, which can move the gradients at and beside Au and Sn. In our tests it moved some heavy elements' by next to nothing, and Bi's in Bi₂Se₃ by over half."], "caution": "Some of these results are doubtful; see the notes after them.", "values": {"sites": {"La": {"Vzz_1e21_V_per_m2": 4.19, "asymmetry": 0.36, "isotope": "139La", "quadrupole_coupling_size_MHz": 20.9, "highest_NQR_line_MHz": 4.41}, "Ga": {"Vzz_1e21_V_per_m2": -5.37, "asymmetry": 0.0, "isotope": "69Ga", "quadrupole_coupling_size_MHz": 22.2, "highest_NQR_line_MHz": 11.1}, "Sn1": {"Vzz_1e21_V_per_m2": -11.5, "asymmetry": 0.0}, "Sn2": {"Vzz_1e21_V_per_m2": 2.47, "asymmetry": 0.49}}}, "structure": {"cell": {"a": 4.611, "c": 11.057}, "sites": [["La", "2g", 0, 0.5, 0.2472], ["Au", "1a", 0, 0, 0], ["Au", "1b", 0.5, 0.5, 0], ["Au", "2g", 0, 0.5, 0.6254], ["Ga", "1c", 0.5, 0.5, 0.5], ["Sn", "1d", 0, 0, 0.5], ["Sn", "2g", 0, 0.5, 0.8652]], "relaxed_in": "r²SCAN", "starting_structure": "a calculated one from the Alexandria database"}, "ground_state": {"method": "r²SCAN", "program": "dft", "energy_above_hull_meV_per_atom": 10, "magnetic_order": "none"}, "notes_on_the_results": {"notes": ["At Au3, a coarser mesh of k-points changes the gradient by 20%.", "By Löwdin's projections, Au1's d orbitals hold 9.65 electrons, and dxy + dx²−y² − (dxz + dyz)/2 − dz² is +0.03, with z along the axis of Vzz; Au2's d orbitals hold 9.65 electrons, and dxy + dx²−y² − (dxz + dyz)/2 − dz² is +0.03, with z along the axis of Vzz; Au3's d orbitals hold 9.57 electrons, and dxy + dx²−y² − (dxz + dyz)/2 − dz² is 0.00, with z along the axis of Vzz. These counts move charge from anions to cations, so they compare only between sites with like neighbours, and to about 0.03 electron. A positive imbalance makes Vzz more positive, but uneven p orbitals, which aren't counted, often outweigh it.", "At La, Ga, Sn1 and Sn2, a coarser mesh of k-points may change the gradient by up to a quarter, or by 0.04 × 10²¹ V/m² where it is small."]}, "run_times": {"this_property": ["r²SCAN single point with electric field gradients (10 atoms, 1,620 k-points, 800 eV cutoff): 2.0 min on 16 vCPUs (AMD EPYC).", "r²SCAN single point with electric field gradients (10 atoms, 784 k-points, 800 eV cutoff): 4.7 min on 4 vCPUs (AMD EPYC).", "r²SCAN single point (10 atoms, 384 k-points): 54 s on 4 vCPUs (AMD EPYC).", "Together these used 55 vCPU-minutes."]}}